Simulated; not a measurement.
{"formula": "CeMg2Rh3", "space_group": "P-3m1", "property": "plasma frequency and Fermi velocity", "method": {"name": "r²SCAN", "program": "The DFT code and BoltzTraP2 26.3.1", "known_error": "In our tests on 28 metals, its plasma frequencies missed the measured ones by 13% in the median and were mostly too high, most of all in the magnets Fe and FeSn, at 1.7 and 2.6 times the measured."}, "notes": ["BoltzTraP2 interpolated the bands from 231 irreducible k-points. The sums over the Fermi surface are at 300 K, without spin–orbit coupling. The plasma frequency is Drude's, unscreened. All electrons are taken to have one mean free path λ, which isn't calculated. Correlations that make electrons heavier are left out.", "Where Ce's 4f states lie at the Fermi level, their correlation can make the real velocity and plasma frequency far lower.", "The remaining notes are on the crystal's structure and ground state.", "r²SCAN leaves the 4f electron of trivalent Ce at the Fermi level, which can make an insulator a metal. A partly filled 4f shell has several states in r²SCAN, and a calculation can end in one that is up to 0.1 eV per atom above the lowest."], "values": {"plasma_frequency_eV": 3.87, "rms_fermi_velocity_1e5_m_per_s": 5.49, "resistivity_times_mean_free_path_1e-16_ohm_m2": 18.4, "lowest_plasma_frequency_eV": 3.82, "highest_plasma_frequency_eV": 3.95, "resistivity_times_mean_free_path_along_best_axis_1e-16_ohm_m2": 17.5, "resistivity_times_mean_free_path_along_worst_axis_1e-16_ohm_m2": 19.0}, "structure": {"cell": {"a": 4.593, "c": 5.518}, "sites": [["Ce", "1a", 0, 0, 0], ["Mg", "2d", "1/3", "2/3", 0.3531], ["Rh", "1b", 0, 0, 0.5], ["Rh", "2d", "1/3", "2/3", 0.8324]], "relaxed_in": "r²SCAN", "starting_structure": "a calculated one from the Alexandria database"}, "ground_state": {"method": "r²SCAN", "program": "dft", "energy_above_hull_meV_per_atom": 0, "magnetic_order": "none"}, "notes_on_the_results": {"notes": ["The plasma frequency is 3.82 eV in the ab plane and 3.95 along c, with a root mean square of 3.87. On their own k-mesh, these sums have 0.32 states per eV and atom at the Fermi level.", "The resistivity times λ is 19.0 × 10⁻¹⁶ Ω m² in the ab plane and 17.5 along c, with a harmonic mean of 18.4."]}, "run_times": {"this_property": ["r²SCAN single point with band energies, 3 runs (6 atoms, 525 k-points): from 13 s (bands at 102 k-points) to 31 s (bands at 320 k-points) on 4 vCPUs (Intel Xeon), summing to 62 s.", "BoltzTraP2, band interpolation and Boltzmann transport, 2 runs (6 atoms, 6 bands): 4 s (102 irreducible k-points) and 5 s (231 irreducible k-points) on 4 vCPUs (AMD EPYC).", "Together these used 4.7 vCPU-minutes."]}}